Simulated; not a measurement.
{"formula": "Cu(NH3)2Br", "space_group": "C2/c", "property": "Seebeck coefficient against doping and temperature", "of": {"carriers": "holes"}, "method": {"name": "Boltzmann equation at a constant relaxation time, on r²SCAN's bands with spin–orbit coupling and without rVV10", "program": "The DFT code and BoltzTraP2 26.3.1", "known_error": "In our only tests with gaps over 1 eV in r²SCAN, on three oxides and TiCoSb, whose gaps reach 2.2 eV, it fell short of all 14 measured coefficients, typically by a third."}, "notes": ["BoltzTraP2 interpolated the bands from 476 k-points that symmetry leaves distinct, and misses further points near the edges by about 1 meV.", "Each mass is that of one parabolic band with as many holes and the same conductivity or Seebeck coefficient.", "While one sign of carrier conducts, the coefficient depends on how the relaxation time changes with energy, and not on its length. The second set of values has scattering in proportion to the density of states, which in doped crystals missed measurements by more, nearly always falling short, and sometimes had the wrong sign.", "The highest power factor is sought among the dopings of 10¹⁷ to 10²¹ per cm³ that give the coefficient the carriers' own sign, and leave the Fermi level within 0.5 eV of the gap.", "Doping only moves the Fermi level in the static crystal's bands, which is crude at 10²¹ per cm³. Phonon drag and polarons are left out, and whether the crystal can be so doped or so heated isn't calculated.", "The remaining notes are on the crystal's structure and ground state.", "r²SCAN+rVV10 puts Cu's and Ag's filled d levels too high, so such a compound's gap is typically 0.6 to 1.1 eV too narrow, and can close."], "caution": "Some of these results are doubtful; see the notes after them.", "values": {"net_doping_per_cm3": [1e+18, 1e+19, 1e+20, 1e+21], "seebeck_coefficient_microvolt_per_K": {"300 K": [619, 421, 224, 66], "600 K": [690, 491, 294, 108], "900 K": [724, 526, 328, 132]}, "seebeck_coefficient_with_scattering_by_density_of_states_microvolt_per_K": {"300 K": [599, 400, 203, 53], "600 K": [674, 476, 280, 116], "900 K": [725, 526, 330, 148]}, "seebeck_coefficient_by_axis_microvolt_per_K": {"best conducting": {"300 K": [623, 425, 229, 71], "600 K": [696, 498, 301, 113], "900 K": [730, 532, 334, 136]}, "second": {"300 K": [596, 397, 198, 3], "600 K": [638, 440, 240, 29], "900 K": [660, 462, 262, 51]}, "third": {"300 K": [677, 478, 274, 58], "600 K": [705, 506, 306, 91], "900 K": [723, 524, 324, 117]}}, "conductivity_over_relaxation_time_1e18_per_ohm_m_s": {"300 K": [0.024, 0.24, 2.3, 20], "600 K": [0.022, 0.22, 2.1, 19], "900 K": [0.02, 0.2, 2.0, 18]}, "conductivity_over_relaxation_time_by_axis_1e18_per_ohm_m_s": {"best conducting": {"300 K": [0.06, 0.6, 6.0, 56], "600 K": [0.057, 0.57, 5.7, 54], "900 K": [0.055, 0.55, 5.5, 52]}, "second": {"300 K": [0.011, 0.11, 1.0, 4.9], "600 K": [0.0072, 0.072, 0.68, 3.7], "900 K": [0.0051, 0.051, 0.49, 2.9]}, "third": {"300 K": [3.3e-05, 0.00033, 0.0037, 0.048], "600 K": [4e-05, 0.00041, 0.0041, 0.04], "900 K": [3.9e-05, 0.00039, 0.0039, 0.035]}}, "fermi_level_below_the_valence_band_top_eV": {"300 K": [-0.13, -0.07, -0.01, 0.12], "600 K": [-0.31, -0.19, -0.06, 0.11], "900 K": [-0.5, -0.32, -0.14, 0.09]}, "conductivity_mass_in_electron_masses": {"300 K": [1.2, 1.2, 1.2, 1.4], "600 K": [1.3, 1.3, 1.3, 1.5], "900 K": [1.4, 1.4, 1.4, 1.5]}, "seebeck_mass_in_electron_masses": {"300 K": [2.6, 2.6, 2.5, 2.2], "600 K": [2.3, 2.3, 2.3, 2.0], "900 K": [2.0, 2.0, 2.0, 1.7]}, "highest_power_factor_over_relaxation_time_1e10_W_per_m_K2_s": {"300 K": 13, "600 K": 26, "900 K": 35}, "doping_at_that_power_factor_per_cm3": {"300 K": 2e+20, "600 K": 5e+20, "900 K": 6e+20}, "seebeck_coefficient_at_that_power_factor_microvolt_per_K": {"300 K": 162, "600 K": 167, "900 K": 177}, "gap_of_these_bands_eV": 2.39}, "structure": {"cell": {"a": 6.652, "b": 12.671, "c": 5.655, "beta": 114.31}, "sites": [["Cu", "4a", 0, 0, 0], ["N", "8f", 0.1731, 0.1236, 0.0924], ["H", "8f", 0.0856, 0.1915, 0.0773], ["H", "8f", 0.216, 0.3806, 0.7172], ["H", "8f", 0.2383, 0.3689, 1.0181], ["Br", "4e", 0, 0.3701, 0.25]], "relaxed_in": "r²SCAN+rVV10", "starting_structure": "a measured one from the Crystallography Open Database"}, "ground_state": {"method": "r²SCAN+rVV10", "program": "dft", "energy_above_hull_meV_per_atom": 21, "magnetic_order": "none"}, "notes_on_the_results": {"notes": ["The bands have a gap of 2.39 eV, against a gap of 2.39 eV without spin–orbit coupling.", "Within 0.3 eV of their top, the valence bands have maxima at the zone-boundary point k = (0, 1, 0) (one valley). Here k is in the reciprocal axes of the conventional cell. Valleys with a barrier of under 15 meV between them count as one.", "The values without an axis are for grains of all orientations side by side. In so low a symmetry the axes are the conductivity's principal ones, which are found anew at each doping and temperature. It can conduct under 5% as well along the third as it does at best, so the coefficient there is of little use."]}, "run_times": {"this_property": ["r²SCAN single point (20 atoms, 48 k-points): 5 s on 4 vCPUs (AMD EPYC).", "r²SCAN single point (20 atoms, 192 k-points): 10 s on 16 vCPUs (AMD EPYC).", "r²SCAN single point with band energies (20 atoms, 48 k-points, bands at 94 k-points): 8 s on 16 vCPUs (AMD EPYC).", "r²SCAN single point with band energies (20 atoms, 48 k-points, bands at 19 k-points): 11 s on 4 vCPUs (AMD EPYC).", "r²SCAN+SOC single point with band energies, 3 runs (20 atoms, 48 k-points): from 13 s (bands at 63 k-points) to 49 s (bands at 262 k-points) on 16 vCPUs (AMD EPYC), summing to 87 s.", "BoltzTraP2, band interpolation and Boltzmann transport (20 atoms, 4 bands, 476 irreducible k-points): 5 s on 4 vCPUs (AMD EPYC).", "BoltzTraP2, band interpolation and search for valleys (20 atoms, 4 bands, 476 irreducible k-points): 3 s on 4 vCPUs (AMD EPYC).", "Together these used 30 vCPU-minutes."]}}